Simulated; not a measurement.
{"formula": "Zr5AlPb3", "space_group": "P6_3/mcm", "property": "electric field gradients and quadrupole couplings", "method": {"name": "r²SCAN", "program": "dft", "known_error": "In our tests on 74 crystals, 83 quadrupole couplings of various elements lay typically 10% from the measured ones, and within 25% four times in five, though small ones can be far off."}, "notes": ["The gradients are for atoms at rest. Vzz is the tensor's principal value of largest size. A coupling is the size of eQVzz/h, for the isotope's tabulated quadrupole moment Q (Stone, IAEA, INDC(NDS)-0833, 2021). A site's number counts its element's sites in the structure's order.", "Spin–orbit coupling is left out, which can move the gradients at and beside Pb. In our tests it moved some heavy elements' by next to nothing, and Bi's in Bi₂Se₃ by over half.", "We haven't compared a gradient at Pb with measurement, so the known error doesn't cover it."], "caution": "Some of these results are doubtful; see the notes after them.", "structure": {"cell": {"a": 8.824, "c": 5.945}, "sites": [["Zr", "4d", "1/3", "2/3", 0], ["Zr", "6g", 0.2664, 0, 0.25], ["Al", "2b", 0, 0, 0], ["Pb", "6g", 0.6137, 0, 0.25]], "relaxed_in": "r²SCAN", "starting_structure": "a calculated one from the Materials Project"}, "values": {"sites": {"Zr1": {"Vzz_1e21_V_per_m2": -0.83, "asymmetry": 0.0, "isotope": "91Zr", "quadrupole_coupling_size_MHz": 3.52, "highest_NQR_line_MHz": 1.06}, "Zr2": {"Vzz_1e21_V_per_m2": -0.26, "asymmetry": 0.12, "isotope": "91Zr", "quadrupole_coupling_size_MHz": 1.12, "highest_NQR_line_MHz": 0.335}, "Al": {"Vzz_1e21_V_per_m2": 0.88, "asymmetry": 0.0, "Vzz_axis": "along c (towards a neighbouring Al)", "isotope": "27Al", "quadrupole_coupling_size_MHz": 3.12, "highest_NQR_line_MHz": 0.936}, "Pb": {"Vzz_1e21_V_per_m2": -19.9, "asymmetry": 0.46}}}, "ground_state": {"method": "r²SCAN", "program": "dft", "energy_above_hull_meV_per_atom": 0, "magnetic_order": "none"}, "notes_on_the_results": {"notes": ["By Löwdin's projections, Al's p orbital along the axis of Vzz holds 0.74 electrons, and the two across it 0.80 each on average. These counts move charge from anions to cations, so they compare only between sites with like neighbours, and to about 0.03 electron. In our tests an imbalance of under 0.2 electron followed the gradient poorly.", "At Zr1, Zr2 and Pb, a coarser mesh of k-points may change the gradient by up to a quarter, or by 0.04 × 10²¹ V/m² where it is small."]}, "run_times": {"this_property": ["r²SCAN single point with electric field gradients, 2 runs (18 atoms): 13 s (324 k-points) and 22 s (704 k-points) on 16 vCPUs (AMD EPYC).", "r²SCAN single point (18 atoms, 324 k-points): 18 s on 16 vCPUs (AMD EPYC).", "Together these used 14 vCPU-minutes."]}}